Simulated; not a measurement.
{"fragment": "CH3C(O)CCHC(CCH)CH(C)CH2", "formula": "C10H8O", "face": "Ru(10-15)", "about": "Part of a network of reactions for the thermal atomic layer deposition of Ru on itself. The slab was cut from the crystal at rev-vdW-DF2's lattice (a = 2.711, c = 4.276 Å), and is 7.2 Å thick, with its lowest 50% of atoms held. It has narrow (0001) terraces, between steps of both close-packed sorts. In rev-vdW-DF2's tests of this slab with Cl, CO and an adatom, a finer k-mesh than the energies' moved an energy of adsorption by up to 0.01 eV (0.6%), a wider cell (where the site was the same) by 0.01 eV (0.6%), and more held layers by 0.13 eV (7.0%), where the percentages are of those energies' mean size.", "method": "Plane-wave PAW DFT. rev-vdW-DF2 made the structures and vibrations, from starts that learned potentials proposed, and r²SCAN+rVV10, optB88-vdW and RPBE are single points on those structures. optB88-vdW is close kin to rev-vdW-DF2, so their agreement shows little, and RPBE has no dispersion, so it binds large fragments too weakly. A star marks what is adsorbed. Each fragment is alone in its cell on a clean face, where a film that grows is crowded and rough. Energies are electronic, with no zero-point energy unless they say so. The slab is Ru100, with its lowest 50 atoms held, in a cell of 1.69 nm² by 25 Å, with a dipole correction. Its k-mesh is 2×2 shifted for structures and 2×2 shifted for energies, which are extrapolated from a Gaussian smearing of 0.2 eV. Each energy had a search for lower electronic states. rev-vdW-DF2's also tested for a magnet, and the other methods have spin only where it found one. Free molecules and solids were relaxed in rev-vdW-DF2 too, in cells and meshes of their own, and each method has one cutoff for them and the slab. Atoms count as bonded within 1.22 times the sum of their covalent radii plus 0.1 Å, and hollows of different stacking aren't told apart. Wavenumbers are with the slab held still, so by the reduced mass the stretch of a bond to one of its atoms is too low, by up to about half where that atom is much the lighter.", "search": "The learned potential PET-MAD relaxed 112 starts, which were made by docking it at random sites. It then tried 96 changes to the lowest. Another learned potential relaxed 144 more starts. DFT relaxed 4 of the proposed structures.", "known_errors": ["Against 9 binding energies of H, O and small molecules on Ru, Rh and Ir, derived from measurements, the mean absolute error was 0.33 eV (29% of the mean size) in rev-vdW-DF2, 0.49 (43%) in r²SCAN+rVV10, 0.33 (29%) in optB88-vdW and 0.29 (25%) in RPBE. In rev-vdW-DF2, all of them were too strong. RPBE's error is mostly that of NH₃ and two alkanes, which it binds too weakly or not at all. In rev-vdW-DF2, 7 differences between them of over 0.2 eV (0.61 on average) were 25% off, and 100% had the right sign. So rev-vdW-DF2 missed our pass mark (0.2 eV and 25%, with differences under 50% off and 85% right in sign). Trends between faces are barely tested. No measured case had a halogen, a precursor or a large ligand, or was on Mo or a compound.", "A random 75 early fragments were searched again, about three times as hard and from another seed. In rev-vdW-DF2 that found a state over 0.1 eV lower (3% of a mean formation energy) in 6 of them, by at most 0.8 eV. The larger ones among them had had about 50 to 65 starts on PET-MAD, where later ones have 112."], "first_starts_that_became_something_else_on_PET-MAD": {"cyclo[CCH(C(CCH)(CHCC(CH3)(O)))CH2]*": 8, "cyclo[C(C(CH3)(O))CH2CH(C)C(CCH)CH]*": 4, "CH3C(O)CCHC(CCH)C(C)CH2* + H*": 4, "CH3C(O)CCHC(CCH)CCHCH2*": 3, "others": 20}, "formation_energy_eV": {"reaction": "10 CH4(g) + H2O(g) → CH3C(O)CCHC(CCH)CH(C)CH2* + 17 H2(g)", "rev-vdW-DF2": 8.66, "r²SCAN+rVV10": 9.72, "optB88-vdW": 8.98, "RPBE": 12.88, "range": "4.22 eV, 42% of their mean size (1.06 eV without RPBE)", "signs": "agree"}, "in_rev-vdW-DF2": {"bonded": "C to 3 Ru (×2); C to 2 Ru (×3); H to 1 Ru; C to 1 Ru (×3); O to 1 Ru", "bonds_to_the_slab_Å": {"C1–Ru(s)": [1.95, 1.99, 2.2], "C4–Ru(s)": [2.2, 2.29], "H6–Ru(s)": [1.98], "C7–Ru(s)": [2.46], "C8–Ru(s)": [2.14, 2.32, 2.53], "C9–Ru(s)": [2.02, 2.13], "C11–Ru(s)": [2.21], "C13–Ru(s)": [2.08, 2.18], "C14–Ru(s)": [2.35], "O19–Ru(s)": [1.99]}, "own_bonds_Å": {"C1–C2": 1.49, "C2–C4": 1.53, "C4–H6": 1.16, "C2–C7": 1.52, "C7–C8": 1.41, "C8–C9": 1.43, "C7–C11": 1.48, "C11–C13": 1.47, "C13–C14": 1.42, "C14–C15": 1.5, "C14–O19": 1.34}, "bader_charge_e": -1.95, "bader_charges_e": {"C1": -0.47, "C2": 0.07, "C4": -0.27, "C7": -0.04, "C8": -0.27, "C9": -0.33, "C11": -0.12, "C13": -0.27, "C14": 0.54, "C15": 0.03, "O19": -1.01}, "work_function_eV": {"clean": 4.87, "with_it": 4.46}, "d_band_centre_of_the_bonded_atoms_when_clean_eV": -1.43, "largest_move_of_a_slab_atom_Å": 0.21, "wavenumbers_cm-1": "80 115 152 164 195 259 265 278 300 318 333 353 393 413 429 449 491 520 537 566 568 590 607 657 667 729 735 798 853 942 969 983 988 1028 1072 1085 1087 1114 1140 1177 1192 1213 1246 1345 1358 1368 1371 1413 1435 2384 2903 2934 2944 2959 2997 3002 3035", "poses_and_their_eV_above_it_on_the_structures_mesh": [["C to 3 Ru (×2); C to 2 Ru (×3); H to 1 Ru; C to 1 Ru (×3); O to 1 Ru", 0.0], ["C to 4 Ru; C to 1 Ru (×4); C to 3 Ru (×2); O to 1 Ru", 0.33]], "structure_Å": "C1 0.00 0.00 0.06; C2 0.22 0.64 1.39; H3 -0.06 -0.02 2.23; C4 1.61 1.26 1.52; H5 1.72 1.90 2.41; H6 2.35 0.40 1.75; C7 -0.81 1.74 1.14; C8 -0.31 2.97 0.66; C9 -1.09 4.16 0.62; H10 -1.78 4.43 1.44; C11 -2.24 1.43 1.32; H12 -2.78 2.04 2.06; C13 -2.51 -0.01 1.20; C14 -3.23 -0.88 2.06; C15 -3.94 -0.44 3.31; H16 -4.91 -0.95 3.39; H17 -4.10 0.65 3.32; H18 -3.34 -0.72 4.19; O19 -3.09 -2.21 1.94; Ru(s) -0.39 1.71 -1.28; Ru(s) 0.97 -0.74 -1.46; Ru(s) -1.75 -0.66 -0.62; Ru(s) 1.69 2.78 -0.07; Ru(s) 3.00 0.46 -0.12; Ru(s) 0.41 5.24 -0.19; Ru(s) -1.69 4.09 -1.42; Ru(s) -3.03 1.79 -0.71; Ru(s) -4.29 -0.42 0.02; Ru(s) -2.96 -2.85 0.06"}, "run_times": ["a search for a fragment's poses with the learned potential PET-MAD (119 atoms): 1,696 s on 16 vCPUs (Intel Xeon).", "relaxations with a learned potential, and not DFT (119 atoms): 28 s on one shared H100.", "rev-vdW-DF2 relaxation of a slab, 5 runs (100 to 119 atoms): 60 to 523 s each on 16 vCPUs (AMD EPYC, Intel Xeon).", "rev-vdW-DF2 single point on a slab, with a search for lower electronic states, 3 runs (100 to 119 atoms): 44 to 2,191 s each on 16 vCPUs (AMD EPYC, Intel Xeon).", "r²SCAN+rVV10 single point on a slab, with a search for lower electronic states, 2 runs (100 to 119 atoms): 226 to 258 s each on 16 vCPUs (AMD EPYC).", "optB88-vdW single point on a slab, with a search for lower electronic states, 2 runs (100 to 119 atoms): 54 to 80 s each on 16 vCPUs (AMD EPYC).", "RPBE single point on a slab, with a search for lower electronic states, 2 runs (100 to 119 atoms): 59 to 76 s each on 16 vCPUs (Intel Xeon).", "rev-vdW-DF2 force constants of an adsorbate by finite differences in the DFT code, 4 runs (119 atoms): 1,137 to 2,301 s each on 16 vCPUs (AMD EPYC, Intel Xeon)."]}